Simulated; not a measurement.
{"formula": "Ti2O(PO4)2·2H2O", "space_group": "P-1", "property": "spin–orbit splittings at the band edges", "method": {"name": "r²SCAN with spin–orbit coupling", "program": "dft", "known_error": "In our tests on 11 semiconductors with no atom heavier than tellurium, r²SCAN's split-off energies were typically 5% under the measured ones (in Carrier and Wei, arXiv:cond-mat/0403409), while its gaps are usually too narrow, and its spin splittings have had only one test against measurement (Sakano et al., arXiv:1205.3005)."}, "notes": ["The bands, and so the gap, were made self-consistent with spin–orbit coupling, with no atom moved.", "The crystal has an inversion, which with time reversal keeps every level twofold, so no band's spins are split.", "Coordinates of k are in the reciprocal axes of the conventional cell.", "The remaining notes are on the crystal's structure and ground state.", "In a wide-gap oxide of Ti, V, Nb, Ta, Mo or W, the gap in r²SCAN is typically 0 to 15% below the measured edge of absorption, by our tests."], "structure": {"cell": {"a": 5.166, "b": 8.725, "c": 9.787, "alpha": 73.41, "beta": 85.64, "gamma": 85.23}, "sites": [["Ti", "2i", 0.0541, 0.3721, 0.3058], ["Ti", "2i", 0.2658, 0.7629, 0.1608], ["H", "2i", 0.1462, 0.852, 0.4621], ["H", "2i", 0.2323, 0.6611, 0.9019], ["H", "2i", 0.4174, 0.5481, 0.8246], ["H", "2i", 0.3731, 0.7898, 0.5605], ["P", "2i", 0.2197, 0.172, 0.068], ["P", "2i", 0.2489, 0.3172, 0.6206], ["O", "2i", 0.0414, 0.7777, 1.0017], ["O", "2i", 0.031, 0.2176, 0.7083], ["O", "2i", 0.2031, 0.225, 0.206], ["O", "2i", 0.1883, 0.8224, 0.5616], ["O", "2i", 0.1912, 0.4952, 0.611], ["O", "2i", 0.2416, 0.5354, 0.2131], ["O", "2i", 0.2446, 0.6012, 0.8308], ["O", "2i", 0.2685, 0.2954, 0.4686], ["O", "2i", 0.2763, 0.9918, 0.1049], ["O", "2i", 0.4388, 0.2583, 0.9686], ["O", "2i", 0.4901, 0.7442, 0.3151]], "relaxed_in": "r²SCAN", "starting_structure": "a measured one from the Crystallography Open Database"}, "values": {"r²SCAN_gap_without_the_coupling_eV": 3.23, "r²SCAN_gap_with_the_coupling_eV": 3.23, "valence_top_at": "zone-boundary point k = (0, 0.5, 0)", "conduction_bottom_at": "zone-boundary point k = (0, 0.5, 0)", "valence_spin_splitting_meV": 0, "valence_spin_splitting_coefficient_α_eV_Å": 0, "conduction_spin_splitting_meV": 0, "conduction_spin_splitting_coefficient_α_eV_Å": 0}, "ground_state": {"method": "r²SCAN", "program": "dft", "energy_above_hull_meV_per_atom": 0, "magnetic_order": "none"}, "notes_on_the_results": {"notes": ["Without the coupling, neither edge is a threefold level that lies clear of the other bands, so no split-off energy is given."]}, "run_times": {"this_property": ["r²SCAN+SOC single point with band energies (38 atoms, 24 k-points, with a search for the band edges over many further k-points): 24 s on 16 vCPUs (AMD EPYC)."]}}